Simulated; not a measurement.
{"formula": "Sr2Ag3Zn5", "space_group": "Ibam", "property": "plasma frequency and Fermi velocity", "method": {"name": "r²SCAN", "program": "The DFT code and BoltzTraP2 26.3.1", "known_error": "In our tests on 28 metals, its plasma frequencies missed the measured ones by 13% in the median and were mostly too high, most of all in the magnets Fe and FeSn, at 1.7 and 2.6 times the measured."}, "notes": ["BoltzTraP2 interpolated the bands from 4508 irreducible k-points. The sums over the Fermi surface are at 300 K, without spin–orbit coupling. The plasma frequency is Drude's, unscreened. All electrons are taken to have one mean free path λ, which isn't calculated. Correlations that make electrons heavier are left out."], "values": {"plasma_frequency_eV": 4.35, "rms_fermi_velocity_1e5_m_per_s": 6.09, "resistivity_times_mean_free_path_1e-16_ohm_m2": 17.2, "lowest_plasma_frequency_eV": 3.93, "highest_plasma_frequency_eV": 4.92, "resistivity_times_mean_free_path_along_best_axis_1e-16_ohm_m2": 13.8, "resistivity_times_mean_free_path_along_worst_axis_1e-16_ohm_m2": 20.1}, "structure": {"cell": {"a": 10.62, "b": 12.822, "c": 6.24}, "sites": [["Sr", "8j", 0.2329, 0.3728, 0], ["Ag", "4a", 0, 0, 0.25], ["Ag", "8j", 0.1071, 0.639, 0], ["Zn", "4b", 0.5, 0, 0.25], ["Zn", "8g", 0, 0.2172, 0.25], ["Zn", "8j", 0.1471, 0.1181, 0]], "relaxed_in": "r²SCAN", "starting_structure": "a calculated one from the Alexandria database"}, "ground_state": {"method": "r²SCAN", "program": "dft", "energy_above_hull_meV_per_atom": 42, "magnetic_order": "none"}, "notes_on_the_results": {"notes": ["The plasma frequency is 4.92 eV along c, 4.14 along b and 3.93 along a, with a root mean square of 4.35. On their own k-mesh, these sums have 0.42 states per eV and atom at the Fermi level.", "The resistivity times λ is 13.8 × 10⁻¹⁶ Ω m² along c, 19.2 along b and 20.1 along a, with a harmonic mean of 17.2."]}, "run_times": {"this_property": ["r²SCAN single point with band energies, 17 runs (20 atoms, 135 k-points): from 32 s (bands at 38 k-points) to 2.7 min (bands at 320 k-points) on 16 vCPUs (Intel Xeon), summing to 30 min.", "BoltzTraP2, band interpolation and Boltzmann transport, 5 runs (20 atoms): from 6 s (9 bands, 38 irreducible k-points) to 28 s (10 bands, 1,718 irreducible k-points) on 4 vCPUs (Intel Xeon), summing to 59 s.", "BoltzTraP2, band interpolation and Boltzmann transport (20 atoms, 10 bands, 4,508 irreducible k-points): 71 s on 32 vCPUs (Intel Xeon).", "Together these used 8.8 vCPU-hours."]}}